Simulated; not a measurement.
{"material": "amorphous Al₆₇Hf₁₇La₁₆ oxynitride with 42% N", "nominal_atomic_percent": {"Al": 29.01, "Hf": 7.36, "La": 6.93, "N": 23.82, "O": 32.89}, "how_its_cells_were_made": "The learned potential PET-MAD-S 1.6 cooled 6 melts of about 99 atoms (starting temperature 3500 to 3800 K) at 77 to 83 K/ps, with its pressure corrected to DFT's, to 45% of their starting temperature, and then to 300 K in a few ps. VASP, in r²SCAN+rVV10 without spin, then relaxed each glass's atoms and volume at 0 K. Springs kept the hot anions from pairing. So fast a quench leaves more disorder than a real glass has, and the composition may really crystallise or unmix.", "cell": "Number 5 of 6. One cell's values scatter about the glass's.", "atoms_in_the_cell": {"Al": 29, "Hf": 8, "La": 7, "N": 24, "O": 34}, "structure": {"method": "A learned potential's quench, last relaxed in r²SCAN+rVV10 by our DFT code.", "cubic_cell_side_angstrom": 10.803, "positions_angstrom": {"Al": [[9.37, 2.19, 6.24], [2.8, 6.06, 10.25], [8.55, 3.2, 9.02], [4.59, 10.68, 3.66], [3.94, 8.32, 5.28], [9.65, 5.26, 5.54], [7.53, 4.66, 3.71], [8.3, 2.93, 1.15], [3.36, 0.11, 6.55], [4.77, 4.7, 5.16], [10.47, 4.18, 3.06], [0.97, 10.37, 10.19], [10.76, 1.55, 8.87], [2.38, 4.44, 1.83], [4.11, 3.17, 7.69], [7.29, 4.49, 6.94], [9.42, 1.11, 3.42], [0.28, 10.29, 6.92], [2.33, 8.55, 7.77], [8.9, 7.97, 7.06], [8.86, 6.19, 9.27], [0.07, 7.83, 9.5], [5.26, 3.42, 2.57], [0.19, 4.39, 10.52], [6.55, 8.54, 2.16], [7.72, 8.33, 10.08], [0.52, 2.23, 1.76], [4.17, 6.68, 2.24], [6.17, 1.5, 9.35]], "Hf": [[3.91, 6.04, 7.47], [1.67, 6.44, 4.67], [9.48, 10.35, 0.88], [5.84, 9.41, 7.37], [8.74, 9.7, 4.74], [6.83, 7.22, 5.3], [6.29, 0.58, 1.48], [0.7, 4.69, 7.7]], "La": [[2.1, 2.52, 4.59], [4.42, 8.86, 10.61], [6.17, 4.96, 10.75], [3.19, 1.74, 10.74], [6.28, 1.73, 5.65], [9.59, 7.33, 2.24], [1.66, 9.58, 2.44]], "N": [[8.59, 0.93, 5.05], [9.08, 8.0, 8.84], [10.65, 5.91, 9.43], [1.98, 4.56, 0.07], [10.09, 3.65, 1.2], [10.71, 2.35, 3.48], [2.37, 7.02, 8.71], [7.02, 3.9, 2.15], [10.46, 3.69, 6.19], [3.15, 5.36, 5.63], [7.6, 8.22, 3.63], [9.86, 10.1, 2.99], [10.4, 3.31, 9.07], [5.39, 4.35, 6.92], [9.24, 5.37, 3.72], [8.26, 6.19, 6.44], [7.5, 8.94, 6.33], [0.03, 8.83, 0.31], [5.13, 9.76, 2.13], [4.63, 10.06, 5.43], [7.49, 2.48, 10.31], [5.09, 7.47, 6.46], [7.63, 9.38, 0.81], [1.37, 4.91, 3.3]], "O": [[9.95, 0.33, 9.86], [10.1, 9.04, 6.14], [4.16, 4.86, 2.07], [8.38, 1.28, 1.88], [2.23, 2.67, 1.98], [3.65, 9.76, 7.96], [4.65, 3.23, 4.21], [8.02, 2.74, 7.39], [5.0, 2.2, 1.37], [4.82, 2.65, 9.19], [2.94, 0.46, 3.52], [1.68, 0.1, 6.12], [4.46, 5.76, 9.56], [6.02, 5.63, 4.23], [2.6, 4.06, 7.95], [6.25, 8.51, 9.11], [6.25, 0.55, 7.84], [0.62, 0.67, 1.04], [3.55, 7.53, 3.7], [1.56, 1.0, 9.2], [7.57, 3.76, 5.24], [0.65, 7.74, 3.42], [10.23, 0.98, 7.29], [0.29, 6.19, 6.18], [5.99, 0.98, 3.49], [5.71, 7.11, 1.51], [3.8, 1.82, 6.59], [2.58, 10.1, 0.13], [7.96, 6.63, 10.76], [0.83, 9.31, 8.42], [5.4, 0.33, 10.45], [2.36, 8.13, 6.05], [7.81, 4.85, 8.76], [3.06, 7.11, 0.91]]}}, "density": {"method": "The volume that VASP's r²SCAN+rVV10 gave after the learned potential's quench.", "known_error": "It was 4% from the measured density (root mean square) in 45 oxide glasses and dense films.", "g_per_cm3": 5.35}, "thermal_conductivity": {"method": "Calculated by the harmonic theory of Allen and Feldman, in r²SCAN+rVV10 without spin, by our plane-wave PAW DFT code. That relaxed the cell's atoms again at its volume, to 0.003 eV/Å, and found its force constants by perturbation theory, at 500 eV and Γ. They were interpolated to 4×4×4 wavevectors, with the long-ranged forces of the Born charges. A mode's diffusivity sums its couplings to the others by the heat flux, and we gave that sum's delta function a Gaussian's standard deviation of 1.3 meV, which is four spacings of the lower half of the modes. The modes have Bose–Einstein statistics, and the structure is frozen at every temperature. Anharmonicity, the long free paths of sound waves, any electrons' heat and a film's interfaces are left out.", "known_error": "It usually reads low, and it failed its check on films. For about 55 bulk oxide glasses at room temperature, it gave a median 0.8 of the measured value, and 0.65 to 1.1 for eight in ten. About a quarter of those were measured as diffusivities, which we multiplied by our own heat capacities. For 19 oxide and nitride films the median was 0.8 too, but that range was 0.5 to 1.6, and it predicted the changes between one laboratory's films no better than assuming none. In–Zn and In–Ga–Zn oxides read 0.45 to 0.75, and no oxide of Hf or Zr could be checked. Other temperatures are nearly unchecked, and the cold values can be much lower still, as Si₃N₄'s was at 100 K.", "at_300_k_w_per_m_k": 0.834, "along_x_y_and_z_at_300_k_w_per_m_k": [0.788, 0.835, 0.879], "by_temperature_w_per_m_k": {"100 K": 0.333, "150 K": 0.509, "200 K": 0.649, "250 K": 0.755, "300 K": 0.834, "400 K": 0.936, "500 K": 0.994, "600 K": 1.03}}, "dielectric_response": {"method": "Perturbation theory in r²SCAN+rVV10 by our DFT code, on a shifted 2×2×2 mesh, with the ions' part from the harmonic modes at Γ. One soft mode can dominate that part in a cell.", "known_error": "These weren't themselves checked against measurements. In 356 oxide cells both constants were a median 2% above those of a method in VASP, whose static constant erred by about 25% against measured oxides. That one was 1.6 to 1.8 times too high for five of nine films with much La or Zr, and only 0.4 to 0.6 of the four highest measured constants, those of Nb₂O₅, SrTa₂O₆, LaLuO₃ and a bismuth borate.", "electronic_dielectric_constant": 4.27, "static_dielectric_constant": 18.1, "mean_born_charges_e": {"Al": 2.67, "Hf": 4.46, "La": 4.15, "N": -2.67, "O": -2.3}}, "run_times": ["r²SCAN+rVV10 relaxation, perturbation theory with a field and Allen–Feldman sums in our DFT code (102 atoms): 493 s on 16 vCPUs (AMD EPYC)."]}